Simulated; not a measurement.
{"formula": "YAgMgF6", "space_group": "P4_2nm", "property": "point defect", "of": {"defect": "Al on Mg's site"}, "method": {"name": "HSE06 supercell at one k-point, with the atoms held where r²SCAN left them after a search in PBEsol, and corrected for its size", "program": "VASP 6.6.1, with our DFT code for the band gap and the permittivities, and pydefect 0.10.1 for the correction"}, "notes": ["Charges from +1 to −1 were calculated, in a supercell of 72 atoms whose images lie 10.2 Å apart. There, at one mean-value k-point, away from Γ, VASP relaxed eleven defect structures with PBEsol, and then, with r²SCAN, the best at each charge that the defect held. A relaxation stops, often at its first step in the second functional, once it is predicted to gain under 4 meV more in the first or 8 meV in the second, and that gain is counted. One that runs out of steps may have up to 50 meV left. The size correction (after Kumagai and Oba) uses a static permittivity of 6.0 to 7.1 by axis.", "Only the nearest neighbours are listed, so longer bonds may be left out.", "The remaining notes are on the crystal's structure and ground state.", "r²SCAN puts Cu's and Ag's filled d levels too high, so such a compound's gap is typically 1 to 2 eV too narrow, and can close."], "caution": "Some of these results are doubtful; see the notes after them.", "values": {"host_band_gap_eV": 4.93, "stable_charges": null, "transition_levels": [{"charges": "+1/-1", "above_valence_band_eV": null, "below_conduction_band_eV": null}]}, "structure": {"cell": {"a": 5.111, "c": 10.054}, "sites": [["Ag", "2a", 0, 0, 0], ["Y", "2a", 0, 0, 0.3283], ["Mg", "2a", 0, 0, 0.6669], ["F", "4c", 0.1736, 0.1736, 0.5092], ["F", "4c", 0.2011, 0.2011, 0.8031], ["F", "4c", 0.2267, 0.2267, 0.1856]], "relaxed_in": "r²SCAN", "starting_structure": "a calculated one from the Alexandria database"}, "ground_state": {"method": "r²SCAN", "program": "our DFT code", "energy_above_hull_meV_per_atom": 92, "magnetic_order": "none"}, "notes_on_the_results": {"notes": ["VASP then ran HSE06 on three of the defect's structures and on the perfect cell, with the atoms held. Those are the states that were stable in r²SCAN or might become so, and the hybrid hasn't tested any other charge. The valence-band top is the perfect cell's highest level, moved by r²SCAN's step from its k-point to the true top, and the gap of 4.9 eV is HSE06's by our DFT code.", "The study in r²SCAN has these doubts. At a charge of −1, but for the move of the conduction-band bottom to HSE06's, electrons are bound hardly more deeply than in the perfect crystal, if at all, and may lie on the host. So that charge isn't counted. Whether a charge more negative than +1 is stable isn't known, since that turns on an energy that this method can't give. The hybrid ran only on its structures, so a level beside a charge of −1 isn't settled here either.", "As the Fermi level rises through the gap, the defect's charge seems to go from +1 to −1. (+1/−1) isn't settled, and came out 3.93 eV above the valence-band top and 1.00 eV below the conduction-band bottom. It takes more than one electron at once (negative U), and there the charge 0 lies 0.46 eV higher.", "Counting from the valence-band top, the study from r²SCAN's energies, in the same gap, has (+1/−1) at 3.71 eV. Not all of that study's levels are settled.", "At a charge of +1, it has 6 F at 1.83 Å, where Mg had 6 F at 1.98 to 2.02 Å. At a charge of −1, it has 6 F at 1.79 to 1.88 Å, where Mg had 6 F at 1.98 to 2.02 Å, and one Ag atom has moved 2.0 Å off its site.", "At a charge of −1 the extra electrons spread widely from each of the search's usual starting structures that settled in PBEsol, whose conduction band lies too low. So four distorted starting structures were relaxed again at a k-point where that band lies 0.62 eV higher. The lowest structure that kept those electrons localised was relaxed in r²SCAN at the usual k-point, and kept them there too.", "HSE06 often makes so wide a gap too narrow, by a few tenths of an eV or, in the widest, by over 2 eV, so levels may lie further from one edge or both than is given, and one just inside the true gap may be missed."], "on_the_method": {"known_error": "Twenty donors' levels were 0.13 eV from measured ones on average, but the eight deeper than 0.1 eV were 0.3 off and the worst 1.2."}}, "run_times": {"this_property": ["Our DFT code, r²SCAN single point (18 atoms, 75 k-points): 9 s on 4 vCPUs (Intel Xeon).", "Our DFT code, HSE06 single point with band energies (18 atoms, 18 k-points, bands at 1 k-point): 32 s on 16 vCPUs (AMD EPYC).", "Our DFT code, r²SCAN single point with band energies (18 atoms, 64 k-points, bands at 4 k-points): 12 s on 4 vCPUs (Intel Xeon).", "Our DFT code, r²SCAN DFPT Γ-point phonons, permittivity and Born charges with their ground state (18 atoms, 75 k-points, further k-points of its own for the field's response): 54 s on 16 vCPUs (AMD EPYC).", "pydefect, finite-size charge corrections, 13 runs: 2 to 4 s each on 4 vCPUs, summing to 40 s.", "Its runs, timed or not, include those on the perfect crystal, and the semilocal search for the defect's structures."]}}